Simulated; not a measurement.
{"formula": "Sc4IrPd2Zn", "space_group": "R-3m", "property": "relaxed structure and formation energy", "method": {"name": "r²SCAN", "program": "dft", "known_error": "On alloys and other crystals with few anions or none in our tests, it missed measured formation enthalpies by 0.05 eV per atom and volumes by 1.5% on average. Its competing phases and elements may have used any of our builds. Put on one zero, their energies agreed within 0.13 meV per atom in nine of ten, but about one magnetic run in fifty ended in another state."}, "notes": ["A learned potential took the relaxation's first steps, and DFT finished it. No distortion of lower symmetry was looked for, except any that an order of spins or orbitals brings, so the crystal may be unstable against one.", "The values with spin–orbit coupling rest on a further run, with no atom moved. All the others leave it out.", "The hull is built from a list of measured and predicted phases of these elements, in the same method. Most of those were relaxed by a learned potential and then loosely by DFT, which in a few left the potential's cell as it was.", "In our tests the cohesive energies of 22 transition metals missed by 0.4 eV per atom on average, and a compound carries its elements' errors in proportion.", "The states at the Fermi level are averaged over about 0.1 eV.", "A label such as Sc1 counts that element's sites, in the structure's order.", "Our list of phases has no other structure of this formula, so none was compared."], "values": {"formation_energy_eV_per_atom": -0.85, "energy_above_hull_meV_per_atom": 4, "cohesive_energy_eV_per_atom": 4.96, "band_gap_eV": 0.0, "states_at_fermi_level_per_eV_per_atom": 0.54, "unenhanced_sommerfeld_coefficient_mJ_per_K2_per_mol_of_atoms": 1.28, "density_g_per_cm3": 7.62, "volume_Å3_per_atom": 17.7, "magnetic_order": "none", "formation_energy_with_spin_orbit_eV_per_atom": -0.845, "band_gap_with_spin_orbit_eV": 0.0, "states_at_fermi_level_with_spin_orbit_per_eV_per_atom": 0.51, "dimensions_of_bonding": 3, "is_polar": false, "nearest_neighbours_Å": {"Sc–Ir": 2.77, "Sc–Pd": 2.8, "Sc–Zn": 2.87}, "neighbours": {"Sc1": "1 Ir at 2.77 Å, 4 Pd (3 at 2.80 and 1 at 2.91 Å), 3 Zn at 2.87 Å and 6 Sc (3 at 3.27 and 3 at 3.39 Å)", "Sc2": "3 Ir at 2.82 Å, 4 Pd (1 at 2.82 and 3 at 2.88 Å), 1 Zn at 2.93 Å and 6 Sc (3 at 3.20 and 3 at 3.27 Å)", "Ir": "8 Sc (2 at 2.77 and 6 at 2.82 Å) and 6 Pd at 3.30 Å", "Pd": "8 Sc at 2.80 to 2.91 Å, 3 Zn at 3.26 Å and 3 Ir at 3.30 Å", "Zn": "8 Sc (6 at 2.87 and 2 at 2.93 Å) and 6 Pd at 3.26 Å"}, "lowest_mixture_of_other_formulas": [{"formula": "Sc2IrPd", "space_group": "Fm-3m", "share_of_atoms": 0.455, "formation_energy_eV_per_atom": -1.041, "structure_is_from": "the Materials Project"}, {"formula": "Sc3Pd2Zn", "space_group": "P4/mmm", "share_of_atoms": 0.409, "formation_energy_eV_per_atom": -0.746, "structure_is_from": "OQMD"}, {"formula": "Sc6IrZn5", "space_group": "Cmmm", "share_of_atoms": 0.136, "formation_energy_eV_per_atom": -0.55, "structure_is_from": "Alexandria"}], "energy_above_that_mixture_meV_per_atom": 4}, "structure": {"cell": {"a": 4.634, "c": 22.843}, "sites": [["Sc", "6c", 0, 0, 0.1212], ["Sc", "6c", 0, 0, 0.3719], ["Ir", "3a", 0, 0, 0], ["Pd", "6c", 0, 0, 0.2485], ["Zn", "3b", 0, 0, 0.5]], "relaxed_in": "r²SCAN", "before_relaxation": {"source": "a calculated one from the Alexandria database", "space_group": "R-3m", "cell": {"a": 4.659, "c": 22.975}, "sites": [["Sc", "6c", 0, 0, 0.1211], ["Sc", "6c", 0, 0, 0.3718], ["Ir", "3a", 0, 0, 0], ["Pd", "6c", 0, 0, 0.2483], ["Zn", "3b", 0, 0, 0.5]]}}, "notes_on_the_results": {"notes": ["The formation energy is relative to hcp Sc (ferromagnetic in r²SCAN, unlike the real metal; the moments lower that metal by about 40 meV per Sc atom), fcc Ir, fcc Pd (ferromagnetic in r²SCAN, unlike the real metal; the moments lower that metal by about 10 meV per Pd atom) and hcp Zn.", "The relaxed crystal is itself among the listed phases, one from Alexandria.", "No lower state came from starting with parallel spins."]}, "run_times": {"relaxation_and_ground_state": ["The learned potential PET-MAD, first guess at the structure, which DFT may not use (8 atoms): 13 s on 4 vCPUs (AMD EPYC).", "r²SCAN single point, 5 runs (8 atoms): from 8 s (64 k-points, spin-polarised) to 18 s (256 k-points, spin-polarised, light settings) on 4 vCPUs (AMD EPYC), summing to 64 s.", "r²SCAN relaxation (8 atoms, 256 k-points, 5 steps): 13 s on 4 vCPUs (AMD EPYC).", "r²SCAN single point with band energies (8 atoms, 392 k-points, bands at 154 k-points): 8 s on 16 vCPUs (AMD EPYC).", "r²SCAN single point with density of states (8 atoms, 196 k-points, 1,568-point k-mesh for the density of states): 12 s on 4 vCPUs (AMD EPYC).", "r²SCAN+SOC single point with density of states (8 atoms, 196 k-points, 1,568-point k-mesh for the density of states): 22 s on 16 vCPUs (AMD EPYC).", "Together these used 15 vCPU-minutes."]}}